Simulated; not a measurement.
{"formula": "TiNbO4", "space_group": "I4_1md", "property": "band gap and magnetic moments under pressure", "method": {"name": "r²SCAN+U (U = 1.4 eV on Ti), from cells of slightly less and more volume with the shape and atoms relaxed, at 0 K", "program": "dft", "known_error": "In our tests of r²SCAN on nine mostly stiff crystals without moments, the gap's dE/d ln V was on average 1.0 eV from the measured one and its dE/dP 7 meV per GPa, though a soft crystal's error per GPa can be many times that, and those tests say nothing of a magnet's slopes."}, "notes": ["The remaining notes are on the crystal's structure and ground state.", "r²SCAN+U can choose the wrong magnetic order, or give one to a crystal that really has none.", "A U can give moments to a compound with one d electron that really has none, as it does the metal SrVO₃, and VO₂, whose ions really pair."], "values": {"gap_slope_with_pressure_meV_per_GPa": -21.3, "gap_slope_with_log_volume_eV": 4.46, "least_direct_gap_slope_with_log_volume_eV": 4.4, "log_moment_slope_with_log_volume": 0.5, "hydrostatic_bulk_modulus_GPa": 209}, "structure": {"cell": {"a": 6.679, "c": 6.141}, "sites": [["Ti", "4a", 0, 0, 0], ["Nb", "4a", 0, 0, 0.4875], ["O", "8b", 0, 0.1983, 0.7401], ["O", "8b", 0, 0.203, 0.2629]], "relaxed_in": "r²SCAN+U (U = 1.4 eV on Ti)", "starting_structure": "a guess, made by putting other elements into another crystal's structure, and relaxing or resizing it with learned potentials"}, "ground_state": {"method": "r²SCAN+U", "program": "dft", "energy_above_hull_meV_per_atom": 0, "band_gap_eV": 0.74, "magnetic_order": "antiferromagnetic"}, "notes_on_the_results": {"notes": ["With 2% less and more volume (steps of 0.02 in ln V), and the shape and atoms relaxed, in the same magnetic order, the pressure changes by +4.36 and −4.00 GPa, which is a bulk modulus of 209 GPa. Each 1% of volume changes a by 0.30% and c by 0.39%.", "The r²SCAN+U gap changes by −89 meV when squeezed and by +89 meV when stretched, so dE/d ln V is 4.46 eV and dE/dP is −21.3 meV per GPa.", "The least direct gap changes by −88 meV when squeezed and by +89 meV when stretched, so its dE/d ln V is 4.40 eV and its dE/dP is −21.0 meV per GPa.", "The integral of the spin density's size, which is 0.17 μB per atom, changes by −1.03% when squeezed and by +0.97% when stretched, so d ln m/d ln V is 0.50."]}, "run_times": {"this_property": ["r²SCAN+U relaxation in a fixed cell, 9 runs (24 atoms, 128 k-points, spin-polarised): from 3.9 min (10 steps) to 12 min (19 steps) on 16 vCPUs, summing to 78 min.", "r²SCAN+U single point with band energies, 3 runs (24 atoms, 128 k-points, spin-polarised): from 46 s (bands at 53 k-points) to 1.7 min (bands at 60 k-points) on 16 vCPUs (AMD EPYC), summing to 3.5 min.", "Together these used 22 vCPU-hours."]}}